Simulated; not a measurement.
{"formula": "Sr2CdGe2OS6", "space_group": "P-42_1m", "property": "relaxed structure and ground state", "method": {"name": "BEEF-vdW", "program": "VASP 6.6.1", "in_general": "The crystal is relaxed with density functional theory in VASP, a plane-wave PAW code, using BEEF-vdW, a nonlocal van der Waals functional that was trained on molecules, solids and surfaces, with spin. DFT starts from a learned potential's guess (PET-MAD or PET-OMat) where that lies near the starting structure, and from the starting structure too where the guess goes far. A few collinear magnetic orders are tried wherever a moment survives, and the relaxation keeps the starting symmetry unless such an order lowers it. All this is at 0 K, for perfectly ordered crystals, without zero-point energy, spin–orbit coupling or a Hubbard U. VASP gives the energies, forces and stresses, and our own optimiser moves the atoms and the cell, with the stress corrected for the finite cutoff."}, "values": {"volume_Å3_per_atom": 25.28, "density_g_per_cm3": 3.51, "formation_energy_eV_per_atom": -1.277, "band_gap_eV": 2.34, "least_direct_gap_eV": 2.41, "magnetic_order": "none"}, "structure": {"cell": {"a": 9.794, "c": 6.326}, "sites": [["Sr", "4e", 0.1561, 0.6561, 0.4884], ["Cd", "2a", 0, 0, 0], ["Ge", "4e", 0.3762, 0.8762, 0.0923], ["O", "2c", 0, 0.5, 0.7874], ["S", "4e", 0.367, 0.867, 0.7492], ["S", "8f", 0.0628, 0.1857, 0.7355]], "relaxed_in": "BEEF-vdW", "starting_structure": "a measured one from the Crystallography Open Database", "before_relaxation": {"space_group": "P-42_1m", "cell": {"a": 9.608, "c": 6.208}, "sites": [["Sr", "4e", 0.1563, 0.6563, 0.4885], ["Cd", "2a", 0, 0, 0], ["Ge", "4e", 0.3757, 0.8757, 0.0952], ["O", "2c", 0, 0.5, 0.7896], ["S", "4e", 0.3658, 0.8658, 0.75], ["S", "8f", 0.0624, 0.1842, 0.734]]}}, "measured": ["The calculation began from the structure of COD 7245028 (Tian et al., RSC Advances, 2022, doi:10.1039/D2RA02605H)."], "notes_on_the_results": {"notes": ["Relaxed Sr₂CdGe₂OS₆: space group P-42_1m, 24 atoms in the primitive cell, 25.28 Å³ per atom, 3.51 g/cm³", "Neighbours: Sr has 1 O at 2.87 Å and 7 S at 3.07 to 3.36 Å. Cd has 4 S at 2.55 Å [CdS₄ tetrahedron, angles 98 to 116°]. Ge has 1 O at 1.88 Å and 3 S (1 at 2.17 and 2 at 2.24 Å) [GeOS₃ tetrahedron, angles 100 to 118°]. O has 2 Ge at 1.88 Å (132° apart) and 2 Sr at 2.87 Å. S1 has 1 Ge at 2.17 Å and 3 Sr (2 at 3.21 and 1 at 3.36 Å). S2 has 1 Ge at 2.24 Å, 1 Cd at 2.55 Å (Ge–S–Cd 110°) and 2 Sr at 3.07 and 3.11 Å. The shortest Ge–Ge distance is 3.43 Å, Sr–Ge 3.83 Å and Cd–Ge 3.92 Å.", "Formation energy: −1.277 eV per atom, from fcc Sr (space group Fm-3m), hcp Cd (space group P6_3/mmc), Ge (space group Fd-3m), O₂ molecules and orthorhombic S₈ (space group Fddd).", "Magnetism: no moments survive from a start with parallel spins.", "Band gap (BEEF-vdW): 2.34 eV, indirect, from A to Γ. The least direct gap is 2.41 eV, at Γ."]}, "run_times": {"this_calculation": ["The learned potential PET-MAD, first guess at the structure, which DFT may not use (24 atoms): 12 s on 4 vCPUs (AMD EPYC).", "VASP, BEEF-vdW single point, 2 runs (24 atoms): 97 s (8 k-points, spin-polarised, light settings) and 2.6 min (45 k-points) on 32 vCPUs (AMD EPYC).", "The learned potential PET-OMat, finite-difference Hessian to precondition DFT's relaxation (24 atoms): 9 s on 4 vCPUs (AMD EPYC).", "VASP, BEEF-vdW relaxation (24 atoms, 8 k-points, 3 steps): 4.0 min on 32 vCPUs (Intel Xeon).", "VASP, BEEF-vdW single point with band energies (24 atoms, 16 k-points, bands at 53 k-points): 5.0 min on 32 vCPUs (AMD EPYC).", "Together these used 7.1 vCPU-hours."]}}